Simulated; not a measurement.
{"material": "amorphous SiO₂/largely crystalline HfO₂ with an oxide layer of 50% Al and 50% Lu", "family": "dipole layers between amorphous silica and largely crystalline hafnia", "design": {"dopant": "Al", "codopant": "Lu", "share": 50}, "added_cations_1e14_per_cm2": {"Al": 3.63, "Lu": 3.63}, "method": "Learned potentials made this structure. NEP89 quenched the two films, and PET-MAD relaxed them, and then, with every mass set to 25 u, melted the middle of the stack at 5000 K, held it at 3200 K for 4.5 ps, cooled it to 1400 K in 9 ps and then to 100 K, and relaxed it. r²SCAN at 500 eV (PAW, Γ point, dipole correction) then relaxed it for up to 12 steps, towards 0.12 eV/Å. Atoms tagged 0 stayed where the potentials put them, and those tagged 2 moved as one body. The undoped stacks' and crystalline oxides' values were calculated beforehand in the DFT code, with the same PAW files. A threshold shift is the vacuum step of a blank, which is the same stack with a layer of HfO₂, less this stack's.", "check_against_measurements": "This method missed its check: for six elements, differences between mean shifts were 0.32 V off, where 0.25 was allowed and predicting no change gives 0.44. That supports a large change's direction, and not its size. The other quantities are unchecked. Measured with Al alone, in other stacks: +40 mV for each 10¹⁴/cm² (Suarez-Segovia et al., IEEE Electron Device Letters), and +0.12 V for 0.56 nm of its oxide (Zheng et al., IEEE Transactions on Electron Devices, 2022). No measured shift was compared for Lu.", "limits": "There is no silicon channel, gate metal or fixed charge, and the layer was put at the interface by hand. The potentials have no explicit long-range electrostatics. PET-MAD's energies favour large dipoles more than r²SCAN's do, so it probably exaggerates differences between layers. The slab's free faces can set its gap. The melt's height is fixed by an assumed volume for each oxide, which the added thickness mostly repeats.", "note": "This is one small glass. Its step scatters from glass to glass by 0.6 to 1.2 V, depending on the layer, so only the mean of many is a prediction. A state's shares are as the DFT code divides it among the atoms, and another division would give other shares.", "zero_of_the_shifts": "The blank only adds HfO₂ to HfO₂, which should shift nothing, yet its vacuum step lies 0.26 ± 0.05 V from that of the stack with no layer, for an unknown cause. So the zero of these shifts is unsure by about that much, and those from the blank were mostly more negative than the measured ones. This layer's mean shift is negative from the blank and positive from the stack with no layer, so the calculation doesn't show which way it moves a threshold.", "threshold_shift_of_all_cells_V": {"mean": -0.135, "standard_error": 0.084, "cells": 128, "mean_from_the_stack_with_no_layer": 0.13}, "r2SCAN": {"vacuum_step_hafnia_less_silica_eV": -2.938, "slab_gap_eV": 3.456, "highest_filled_state_shares": {"Si": 0.03, "O": 0.9, "Hf": 0.0, "Al": 0.0, "Lu": 0.06}, "lowest_empty_state_shares": {"Si": 0.0, "O": 0.4, "Hf": 0.59, "Al": 0.0, "Lu": 0.0}, "threshold_shift_V": 0.916, "largest_force_left_eV_per_angstrom": 0.356, "dopants": {"Al": {"effective_coordination_number": 4.1, "oxygen_bond_angstrom": 1.781, "share_of_its_oxygens_on_Si": 0.57, "share_of_its_oxygens_on_Hf": 0.43}, "Lu": {"effective_coordination_number": 4.67, "oxygen_bond_angstrom": 2.181, "share_of_its_oxygens_on_Si": 0.44, "share_of_its_oxygens_on_Hf": 0.61}}, "Si_O_Si_bridges": 39, "oxygens_on_one_Si": 18, "O_O_bonds": 0}, "structure_from_the_learned_potentials": {"cell_angstrom": [10.5, 10.5, 29.0], "elements": "Si O Si O Si O Si Si O O O Si O Si O O O Si O O O O Si O Si O O O O Si O O O O O O Si Si Si Si Si O O O O O Si O O O O O O O O O Si O O O Si Si O O O Si O Si O O Si Si O O Hf Hf O O Hf O Hf O O O O Hf Hf O Hf O Hf O O Hf O O O O O Hf O Hf O O O O Hf O O O O Hf O O Hf O O Hf Hf O O Hf O Hf Hf O Hf O O O Hf O O O Hf O O O O O O Hf Hf O Al Lu O O Al O O Lu O O O O O Al O O O Lu Lu Al", "tags": "01010000111111011111110110011001001011101000011110000010000101001101001012122112212112211222111221112121111122121111221112221212122122122212122211111111111111111111", "positions_angstrom": [[3.743, 9.258, 7.474], [5.527, 3.402, 11.313], [0.996, 9.025, 6.632], [4.078, 1.311, 11.034], [5.669, 6.847, 7.64], [3.729, 0.395, 7.687], [1.188, 6.043, 6.313], [9.689, 3.949, 6.081], [7.376, 10.041, 12.301], [3.94, 9.423, 12.169], [4.951, 7.956, 17.326], [8.716, 1.539, 9.486], [1.198, 7.918, 10.701], [1.489, 3.887, 11.016], [6.398, 7.084, 9.065], [3.367, 8.964, 15.091], [2.2, 5.233, 14.806], [5.397, 7.861, 18.858], [0.439, 4.659, 10.079], [9.078, 0.375, 10.508], [3.74, 6.623, 13.145], [0.733, 2.526, 11.53], [3.985, 4.706, 6.434], [8.96, 1.519, 12.945], [1.868, 1.472, 14.402], [5.349, 4.508, 5.508], [6.988, 3.467, 7.342], [8.618, 2.953, 10.21], [2.393, 0.827, 13.022], [10.188, 5.199, 8.747], [9.614, 4.097, 7.709], [7.961, 10.486, 14.814], [8.946, 6.193, 9.031], [3.477, 3.138, 6.672], [9.515, 4.026, 12.804], [4.702, 2.614, 8.754], [3.069, 5.196, 13.377], [8.593, 9.608, 11.326], [4.358, 2.746, 10.344], [4.295, 1.884, 7.37], [10.161, 2.547, 12.767], [2.595, 9.152, 6.324], [4.532, 5.652, 7.684], [8.241, 4.316, 5.376], [0.747, 9.041, 8.243], [2.939, 3.578, 10.384], [0.486, 8.065, 12.184], [8.245, 8.441, 10.286], [9.899, 9.241, 12.223], [8.18, 1.117, 6.338], [0.695, 7.567, 5.966], [9.844, 1.242, 8.347], [0.072, 10.287, 6.144], [0.232, 5.026, 5.495], [2.016, 10.303, 10.49], [2.716, 5.594, 5.909], [6.854, 4.629, 6.19], [5.634, 1.477, 6.557], [7.288, 1.22, 8.748], [4.001, 3.916, 13.565], [9.772, 1.103, 6.696], [7.595, 0.703, 13.44], [5.046, 8.304, 7.137], [3.22, 8.6, 8.867], [7.507, 6.101, 11.214], [7.778, 6.944, 9.908], [6.85, 6.189, 6.7], [1.762, 8.969, 9.561], [0.929, 5.877, 7.924], [10.278, 2.436, 5.897], [3.101, 0.198, 11.66], [7.044, 1.832, 7.252], [0.619, 8.018, 16.017], [2.944, 2.878, 21.611], [5.194, 1.19, 18.242], [1.695, 6.37, 23.198], [5.798, 4.624, 23.622], [1.158, 3.509, 17.066], [2.484, 9.945, 19.444], [0.549, 4.621, 23.624], [1.696, 2.872, 23.198], [4.111, 1.101, 19.963], [8.193, 2.872, 21.612], [7.321, 4.971, 17.619], [9.245, 2.703, 17.823], [9.607, 8.12, 22.094], [6.945, 2.873, 23.198], [7.064, 7.181, 15.379], [2.699, 2.958, 19.584], [0.551, 8.121, 23.618], [4.358, 8.124, 22.093], [5.472, 9.874, 21.808], [6.97, 0.764, 19.13], [3.029, 3.98, 16.218], [1.149, 0.322, 15.358], [0.55, 1.123, 23.621], [8.192, 6.375, 21.611], [9.376, 1.104, 19.978], [9.216, 4.939, 15.677], [5.306, 4.634, 18.173], [2.992, 4.626, 23.57], [7.987, 6.462, 19.364], [0.221, 6.369, 21.808], [9.018, 9.632, 17.605], [4.26, 8.324, 19.894], [3.353, 5.428, 17.756], [8.373, 9.884, 19.472], [9.353, 8.065, 19.943], [0.223, 2.873, 21.807], [2.942, 9.872, 21.61], [5.896, 6.334, 19.196], [9.608, 4.62, 22.095], [1.565, 1.379, 19.292], [8.962, 4.648, 19.699], [0.156, 8.026, 17.939], [1.412, 4.399, 19.89], [8.242, 1.126, 23.569], [1.694, 9.871, 23.195], [9.897, 4.694, 17.558], [3.907, 2.829, 17.853], [6.194, 2.98, 18.882], [9.608, 1.123, 22.094], [5.8, 1.122, 23.623], [6.944, 6.373, 23.197], [8.101, 2.653, 19.448], [2.992, 8.123, 23.568], [2.386, 6.044, 19.434], [2.992, 1.124, 23.563], [8.986, 6.797, 17.73], [8.239, 4.624, 23.566], [4.358, 4.624, 22.094], [1.73, 8.0, 19.436], [8.243, 8.123, 23.57], [8.192, 9.874, 21.612], [7.1, 5.295, 15.518], [5.472, 2.873, 21.809], [2.943, 6.373, 21.611], [5.801, 8.125, 23.62], [4.094, 4.587, 20.0], [0.219, 9.872, 21.808], [0.81, 6.06, 18.074], [4.36, 1.123, 22.092], [6.946, 9.873, 23.199], [5.471, 6.375, 21.806], [3.434, 8.306, 13.355], [7.472, 9.104, 16.184], [5.165, 4.53, 16.132], [6.328, 1.704, 13.466], [5.54, 3.225, 13.17], [0.657, 2.547, 14.094], [2.962, 2.171, 15.336], [0.108, 5.28, 14.08], [10.33, 6.749, 12.749], [0.959, 9.887, 18.117], [5.756, 10.436, 16.639], [1.826, 4.84, 12.339], [6.885, 8.496, 19.068], [4.329, 9.378, 16.521], [1.618, 8.537, 13.344], [6.772, 4.391, 13.696], [3.575, 10.312, 17.806], [7.704, 4.172, 11.616], [0.39, 1.313, 17.451], [1.51, 9.108, 15.066]]}, "structure_after_r2SCAN": {"cell_angstrom": [10.5, 10.5, 29.0], "elements": "Si O Si O Si O Si Si O O O Si O Si O O O Si O O O O Si O Si O O O O Si O O O O O O Si Si Si Si Si O O O O O Si O O O O O O O O O Si O O O Si Si O O O Si O Si O O Si Si O O Hf Hf O O Hf O Hf O O O O Hf Hf O Hf O Hf O O Hf O O O O O Hf O Hf O O O O Hf O O O O Hf O O Hf O O Hf Hf O O Hf O Hf Hf O Hf O O O Hf O O O Hf O O O O O O Hf Hf O Al Lu O O Al O O Lu O O O O O Al O O O Lu Lu Al", "tags": "01010000111111011111110110011001001011101000011110000010000101001101001012122112212112211222111221112121111122121111221112221212122122122212122211111111111111111111", "positions_angstrom": [[3.743, 9.258, 7.474], [5.45, 3.165, 11.368], [0.996, 9.025, 6.632], [4.134, 1.033, 10.913], [5.669, 6.847, 7.64], [3.729, 0.395, 7.687], [1.188, 6.043, 6.313], [9.689, 3.949, 6.081], [7.45, 9.866, 12.46], [3.822, 9.112, 12.024], [4.872, 7.076, 16.972], [8.712, 1.498, 9.485], [1.181, 7.784, 10.619], [1.41, 3.724, 10.985], [6.398, 7.084, 9.065], [3.252, 8.411, 14.941], [2.099, 4.872, 14.756], [5.258, 7.038, 18.516], [0.454, 4.575, 10.03], [8.959, 0.316, 10.525], [3.751, 6.278, 13.09], [0.589, 2.428, 11.534], [3.985, 4.706, 6.434], [8.674, 1.664, 12.84], [1.693, 0.978, 14.187], [5.349, 4.508, 5.508], [6.988, 3.467, 7.342], [8.638, 2.916, 10.194], [2.3, 0.558, 12.791], [10.188, 5.199, 8.747], [9.614, 4.097, 7.709], [8.201, 10.523, 14.861], [8.946, 6.193, 9.031], [3.477, 3.138, 6.672], [9.534, 4.017, 12.89], [4.702, 2.614, 8.754], [2.979, 4.914, 13.338], [8.609, 9.526, 11.366], [4.318, 2.54, 10.335], [4.295, 1.884, 7.37], [10.054, 2.502, 12.796], [2.595, 9.152, 6.324], [4.532, 5.652, 7.684], [8.241, 4.316, 5.376], [0.747, 9.041, 8.243], [2.864, 3.294, 10.43], [0.394, 7.884, 12.063], [8.236, 8.322, 10.399], [9.984, 9.21, 12.18], [8.18, 1.117, 6.338], [0.695, 7.567, 5.966], [9.844, 1.242, 8.347], [0.072, 10.287, 6.144], [0.232, 5.026, 5.495], [1.936, 10.22, 10.394], [2.716, 5.594, 5.909], [6.854, 4.629, 6.19], [5.634, 1.477, 6.557], [7.288, 1.22, 8.748], [3.875, 3.58, 13.63], [9.772, 1.103, 6.696], [7.573, 0.631, 13.502], [5.046, 8.304, 7.137], [3.22, 8.6, 8.867], [7.379, 5.943, 11.163], [7.746, 6.86, 9.928], [6.85, 6.189, 6.7], [1.739, 8.871, 9.519], [0.929, 5.877, 7.924], [10.278, 2.436, 5.897], [3.091, -0.046, 11.508], [7.044, 1.832, 7.252], [0.216, 7.283, 15.524], [2.692, 2.074, 21.241], [5.096, 0.466, 17.894], [1.444, 5.566, 22.828], [5.547, 3.82, 23.252], [1.236, 2.6, 17.077], [2.426, 9.152, 19.006], [0.297, 3.816, 23.254], [1.444, 2.068, 22.828], [3.942, 0.338, 19.583], [7.942, 2.067, 21.242], [7.191, 4.284, 17.49], [9.168, 1.969, 17.505], [9.356, 7.316, 21.724], [6.694, 2.068, 22.828], [7.378, 6.64, 15.195], [2.396, 2.188, 19.043], [0.299, 7.316, 23.248], [4.106, 7.32, 21.723], [5.221, 9.07, 21.438], [6.887, 0.011, 18.669], [3.133, 3.371, 15.806], [0.947, -0.229, 15.018], [0.299, 0.318, 23.251], [7.941, 5.571, 21.241], [9.208, 0.3, 19.644], [9.289, 4.255, 15.597], [5.185, 3.849, 17.943], [2.74, 3.822, 23.2], [7.837, 5.635, 19.041], [-0.03, 5.564, 21.438], [9.1, 8.993, 17.35], [4.035, 7.447, 19.504], [3.315, 4.711, 17.453], [8.181, 9.095, 19.16], [9.195, 7.31, 19.595], [-0.028, 2.068, 21.437], [2.69, 9.067, 21.24], [5.726, 5.546, 18.975], [9.356, 3.816, 21.725], [1.388, 0.418, 18.893], [8.892, 3.846, 19.447], [0.054, 7.275, 17.619], [1.164, 3.731, 19.424], [7.991, 0.322, 23.199], [1.443, 9.066, 22.825], [10.058, 3.884, 17.442], [3.844, 2.092, 17.51], [6.074, 2.222, 18.683], [9.357, 0.319, 21.724], [5.548, 0.318, 23.253], [6.692, 5.569, 22.827], [7.993, 1.879, 19.091], [2.741, 7.318, 23.198], [2.28, 5.339, 19.075], [2.74, 0.32, 23.193], [9.003, 5.938, 17.527], [7.988, 3.819, 23.196], [4.106, 3.82, 21.724], [1.472, 7.317, 19.164], [7.992, 7.319, 23.2], [7.94, 9.07, 21.242], [7.258, 4.75, 15.444], [5.22, 2.069, 21.439], [2.691, 5.569, 21.241], [5.549, 7.321, 23.25], [3.814, 3.754, 19.648], [-0.032, 9.067, 21.438], [0.908, 5.436, 17.533], [4.108, 0.318, 21.722], [6.694, 9.069, 22.829], [5.22, 5.57, 21.436], [3.305, 7.946, 13.165], [7.694, 8.709, 15.695], [5.176, 3.782, 15.92], [6.142, 1.374, 13.631], [5.46, 2.906, 13.17], [0.505, 2.096, 14.07], [2.868, 1.536, 15.12], [0.02, 5.476, 14.141], [10.076, 6.611, 12.495], [1.294, 8.931, 17.165], [5.822, 9.635, 16.245], [1.774, 4.699, 12.274], [6.717, 7.714, 18.775], [4.423, 8.571, 16.21], [1.523, 8.082, 13.286], [6.731, 4.033, 13.654], [3.735, 9.465, 17.546], [7.691, 4.039, 11.635], [0.196, 0.447, 17.038], [1.414, 8.549, 15.138]]}, "run_times": ["melt and quench of 2 cells with the learned potential PET-MAD, 64 runs (164 atoms): 1,995 to 9,779 s each on 4 vCPUs (AMD EPYC, Intel Xeon).", "r²SCAN relaxation, 128 runs (164 atoms): 112 to 1,323 s each on 16 vCPUs (AMD EPYC, Intel Xeon).", "HSE06 single point, 4 runs (164 atoms): 465 to 847 s each on 16 vCPUs (AMD EPYC, Intel Xeon)."]}